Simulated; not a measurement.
{"formula": "TlZnPO4", "space_group": "P2_1", "property": "surface energy and band edges", "of": {"face": "(1 0 0)", "termination": "Tl, with O at 0.33 Å beneath it as cut"}, "method": {"name": "r²SCAN on a slab, with HSE06 for the band edges that are marked so", "program": "dft", "known_error": "In our tests on ten faces, ionisation energies were on average 0.4 eV off in HSE06 and 0.8 in r²SCAN, and up to 1.1 and 1.7 too low (MgO), and seven faces' affinities 0.3 and 0.4 eV off on average, and up to 0.9 and 1.2; the surface energy is untested."}, "notes": ["The band edges are the crystal's own, and leave out the face's states in the gap.", "The cut isn't flat, but goes round some atoms.", "The cut breaks 8.3 Tl–O (2.84 to 2.96 Å) and 4.2 Zn–O (1.94 Å) bonds per nm², for the two new faces together.", "The slab is bare and stoichiometric. A learned potential (PET-OMat) chose its cut and starting positions, from which r²SCAN relaxed it, with its middle held. A reconstruction may have been missed.", "The remaining notes are on the crystal's structure and ground state.", "The gap in r²SCAN is typically 20 to 30% too narrow, by our tests.", "With spin–orbit coupling a gap in r²SCAN is usually too narrow, so it needn't be nearer the real one than the gap without."], "structure": {"cell": {"a": 8.756, "b": 5.48, "c": 8.774, "beta": 90.91}, "sites": [["Tl", "2a", 0.0022, 0, 0.1888], ["Tl", "2a", 0.4953, 0.5201, 0.6809], ["Zn", "2a", 0.1731, 0.0118, 0.5975], ["Zn", "2a", 0.3286, 0.4863, 0.0742], ["P", "2a", 0.1912, 0.5118, 0.4005], ["P", "2a", 0.3072, 0.9891, 0.9316], ["O", "2a", 0.0321, 0.492, 0.3234], ["O", "2a", 0.2012, 0.3554, 0.5464], ["O", "2a", 0.2191, 0.7803, 0.0105], ["O", "2a", 0.2199, 0.23, 0.9583], ["O", "2a", 0.2264, 0.7809, 0.44], ["O", "2a", 0.3128, 0.4193, 0.2887], ["O", "2a", 0.3206, 0.9357, 0.7601], ["O", "2a", 0.467, 0.0111, 0.0063]], "relaxed_in": "r²SCAN", "starting_structure": "a calculated one from the Materials Project", "slab": {"atoms": 84, "thickness_A": 26.3, "surface_cell": {"a": 5.48, "b": 8.77, "gamma": 90.0}}}, "values": {"surface_energy_J_per_m2": 0.46, "ionisation_energy_eV": 6.53, "electron_affinity_eV": 2.3, "ionisation_energy_hse06_eV": 7.05, "electron_affinity_hse06_eV": 1.96, "gap_at_face_eV": 4.02, "filled_surface_states_above_valence_top_eV": 0.21, "tensile_surface_stress_averaged_over_directions_N_per_m": -0.3, "outer_atoms_move_out_from_slab_middle_A": {"Tl": -0.17}}, "ground_state": {"method": "r²SCAN", "program": "dft", "energy_above_hull_meV_per_atom": 0, "magnetic_order": "none"}, "notes_on_the_results": {"notes": ["The values leave out spin–orbit coupling, which takes the crystal's gap from 4.23 to 4.00 eV, and can move both band edges.", "Another cut of this face gives 0.41 J/m²."]}, "run_times": {"this_property": ["The learned potential PET-OMat, first guess at the structure, which DFT may not use (28 atoms): 14 s on 4 vCPUs (Intel Xeon).", "The learned potential PET-OMat, screening and relaxations of candidate slabs, 3 runs (at most 128 atoms): from 5.4 min (1 face) to 16 min (12 faces) on 16 vCPUs, summing to 27 min.", "r²SCAN relaxation in a fixed cell, 8 runs (6 k-points, cell with vacuum): from 25 s (56 atoms, 7 steps) to 58 s (84 atoms, 7 steps) on 16 vCPUs (AMD EPYC), summing to 5.3 min.", "r²SCAN single point, 11 runs (cell with vacuum): from 14 s (56 atoms, 6 k-points) to 58 s (84 atoms, 12 k-points) on 16 vCPUs (AMD EPYC), summing to 6.0 min.", "r²SCAN single point, 4 runs: from 19 s (28 atoms, 32 k-points) to 36 s (28 atoms, 36 k-points) on 4 vCPUs (AMD EPYC), summing to 94 s.", "r²SCAN single point with band energies, 4 runs (84 atoms, cell with vacuum): from 77 s (8 k-points, bands at 18 k-points) to 1.9 min (12 k-points, bands at 29 k-points) on 16 vCPUs (AMD EPYC), summing to 6.7 min.", "r²SCAN single point with band energies, 2 runs (28 atoms, bands at 1 k-point): 13 s (16 k-points) and 14 s (18 k-points) on 4 vCPUs (AMD EPYC).", "HSE06 single point with band energies (28 atoms, 18 k-points, bands at 3 k-points): 37 s on 16 vCPUs (AMD EPYC).", "HSE06 single point, 3 runs (56 atoms, cell with vacuum): from 64 s (3 k-points) to 84 s (6 k-points) on 16 vCPUs (AMD EPYC), summing to 3.9 min.", "Together these used 13 vCPU-hours.", "These runs were for 4 cuts of its faces together."]}}